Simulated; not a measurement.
{"formula": "C6H20Cl4N4", "space_group": "C2/m", "property": "spin–orbit splittings at the band edges", "method": {"name": "r²SCAN with spin–orbit coupling", "program": "dft", "known_error": "In our tests on 11 semiconductors with no atom heavier than tellurium, r²SCAN's split-off energies were typically 5% under the measured ones (in Carrier and Wei, arXiv:cond-mat/0403409), while its gaps are usually too narrow, and its spin splittings have had only one test against measurement (Sakano et al., arXiv:1205.3005)."}, "notes": ["The bands, and so the gap, were made self-consistent with spin–orbit coupling, with no atom moved.", "The crystal has an inversion, which with time reversal keeps every level twofold, so no band's spins are split.", "Coordinates of k are in the reciprocal axes of the conventional cell.", "The remaining notes are on the crystal's structure and ground state.", "In a crystal of molecules, the gap in r²SCAN+rVV10 was typically 35 to 45% narrower than by G₀W₀ in our tests."], "values": {"r²SCAN_gap_without_the_coupling_eV": 4.18, "r²SCAN_gap_with_the_coupling_eV": 4.18, "valence_top_at": "zone-boundary point k = (1, 0, 0)", "conduction_bottom_at": "zone-boundary point k = (0, 0, 0.5)", "valence_spin_splitting_meV": 0, "valence_spin_splitting_coefficient_α_eV_Å": 0, "conduction_spin_splitting_meV": 0, "conduction_spin_splitting_coefficient_α_eV_Å": 0}, "structure": {"cell": {"a": 11.597, "b": 8.047, "c": 6.709, "beta": 101.55}, "sites": [["C", "4g", 0, 0.0835, 0], ["C", "8j", 0.1071, 0.1855, 0.085], ["H", "8j", 0.0255, 0.3276, 0.289], ["H", "8j", 0.1099, 0.1685, 0.4008], ["H", "8j", 0.1145, 0.2904, 0.9846], ["H", "8j", 0.1722, 0.3392, 0.3308], ["H", "8j", 0.189, 0.1161, 0.1057], ["N", "8j", 0.1016, 0.2588, 0.2886], ["Cl", "4i", 0.1726, 0, 0.6513], ["Cl", "4i", 0.385, 0, 0.2887]], "relaxed_in": "r²SCAN+rVV10", "starting_structure": "a measured one from the Crystallography Open Database"}, "ground_state": {"method": "r²SCAN+rVV10", "program": "dft", "energy_above_hull_meV_per_atom": 119, "magnetic_order": "none"}, "notes_on_the_results": {"notes": ["Without the coupling, neither edge is a threefold level that lies clear of the other bands, so no split-off energy is given."]}, "run_times": {"this_property": ["r²SCAN single point (34 atoms, 30 k-points): 11 s on 4 vCPUs (Intel Xeon).", "r²SCAN single point (34 atoms, 144 k-points): 8 s on 16 vCPUs (AMD EPYC).", "r²SCAN single point with band energies, 3 runs (34 atoms, 30 k-points): from 7 s (bands at 23 k-points) to 11 s (bands at 76 k-points) on 16 vCPUs (AMD EPYC), summing to 26 s.", "r²SCAN+SOC single point with band energies (34 atoms, 30 k-points, with a search for the band edges over many further k-points): 13 s on 16 vCPUs (AMD EPYC).", "Together these used 13 vCPU-minutes."]}}